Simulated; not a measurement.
{"formula": "BaMgPF", "space_group": "P4/nmm", "property": "infrared spectrum", "method": {"name": "r²SCAN, from the harmonic vibrations at Γ and the Born charges", "program": "dft", "known_error": "In our tests of r²SCAN on 200 measured infrared and Raman lines of 41 crystals, half of the frequencies were within 1.6% and nine in ten within 7%, soft ones worst, but no intensity was compared with a measurement."}, "notes": ["By symmetry, the optical modes are 2A1g + 2B1g + 4Eg, seen in Raman spectra alone; and 3A2u + 3Eu, seen in infrared spectra alone.", "Only a few kinds of bond are examined in naming a mode's motion, so it may also stretch others.", "The lines are at their harmonic, transverse frequencies. Stability away from Γ wasn't calculated. Intensities are areas, averaged over directions and for a mole of the formula as it's written. A relative one has the largest as 100, and is null where symmetry forbids the line. Brackets give the direction of the field that is absorbed. Only the main shares of the kinetic energy are given.", "The remaining notes are on the crystal's structure and ground state.", "The gap in r²SCAN is typically 20 to 30% too narrow, by our tests."], "values": {"infrared_active_lines": 6, "strongest_line_cm-1": 285, "its_intensity_km_per_mol": 787, "total_intensity_km_per_mol": 1636, "highest_polar_longitudinal_frequency_cm-1": 379, "lines": [{"frequency_cm-1": 78, "symmetry": "Eu (⊥ c)", "relative_intensity": 9, "raman_active": false, "kinetic_energy": "P 39%, Mg 35%, Ba 24%"}, {"frequency_cm-1": 81, "symmetry": "Eg", "relative_intensity": null, "raman_active": true, "kinetic_energy": "Ba 98%"}, {"frequency_cm-1": 112, "symmetry": "A2u (∥ c)", "relative_intensity": 14, "raman_active": false, "kinetic_energy": "P 49%, Ba 29%, Mg 21%"}, {"frequency_cm-1": 132, "symmetry": "A1g", "relative_intensity": null, "raman_active": true, "kinetic_energy": "Ba 98%"}, {"frequency_cm-1": 203, "symmetry": "Eu (⊥ c)", "relative_intensity": 40, "raman_active": false, "kinetic_energy": "F 89%", "motion": "stretches Ba–F"}, {"frequency_cm-1": 205, "symmetry": "B1g", "relative_intensity": null, "raman_active": true, "kinetic_energy": "F 100%", "motion": "stretches Ba–F"}, {"frequency_cm-1": 214, "symmetry": "Eg", "relative_intensity": null, "raman_active": true, "kinetic_energy": "P 85%, Mg 15%"}, {"frequency_cm-1": 223, "symmetry": "B1g", "relative_intensity": null, "raman_active": true, "kinetic_energy": "Mg 100%", "motion": "stretches Mg–P"}, {"frequency_cm-1": 252, "symmetry": "Eg", "relative_intensity": null, "raman_active": true, "kinetic_energy": "F 98%", "motion": "stretches Ba–F"}, {"frequency_cm-1": 252, "symmetry": "A2u (∥ c)", "relative_intensity": 45, "raman_active": false, "kinetic_energy": "F 82%", "motion": "stretches Ba–F"}, {"frequency_cm-1": 260, "symmetry": "A1g", "relative_intensity": null, "raman_active": true, "kinetic_energy": "P 98%", "motion": "stretches Mg–P"}, {"frequency_cm-1": 285, "symmetry": "Eu (⊥ c)", "relative_intensity": 100, "raman_active": false, "kinetic_energy": "Mg 53%, P 47%", "motion": "stretches Mg–P"}, {"frequency_cm-1": 324, "symmetry": "Eg", "relative_intensity": null, "raman_active": true, "kinetic_energy": "Mg 85%, P 15%", "motion": "stretches Mg–P"}, {"frequency_cm-1": 375, "symmetry": "A2u (∥ c)", "relative_intensity": 0, "raman_active": false, "kinetic_energy": "Mg 54%, P 36%", "motion": "stretches Mg–P"}]}, "structure": {"origin_choice": 2, "cell": {"a": 4.319, "c": 9.518}, "sites": [["Ba", "2c", 0.25, 0.25, 0.3404], ["Mg", "2a", 0.75, 0.25, 0], ["P", "2c", 0.25, 0.25, 0.8478], ["F", "2b", 0.75, 0.25, 0.5]], "relaxed_in": "r²SCAN", "starting_structure": "a calculated one, made by putting other elements into a structure from the Materials Project or the Crystallography Open Database and relaxing it with the learned potential PET-OMat"}, "ground_state": {"method": "r²SCAN", "program": "dft", "energy_above_hull_meV_per_atom": 0, "magnetic_order": "none"}, "notes_on_the_results": {"notes": ["The Born charges, as means over directions and each element's atoms, are 2.92 for Ba, 1.42 for Mg, −2.61 for P and −1.73 for F. A line's dipole needn't follow from the mean Born charges, since their principal values run from 0.62 to 1.82 for Mg, from −3.07 to −1.71 for P and from −2.33 to −1.42 for F."]}, "run_times": {"this_property": ["r²SCAN DFPT Γ-point phonons, permittivity and Born charges with their ground state (8 atoms, 100 k-points, further k-points of its own for the field's response): 24 s on 16 vCPUs (AMD EPYC)."]}}